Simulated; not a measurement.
{"formula": "Ba5Nb3O3F20", "space_group": "P6_3/m", "property": "Bader charges", "method": {"name": "r²SCAN, with Bader's analysis of the density", "program": "our DFT code", "known_error": "In our tests on over 100 crystals, our DFT code's and VASP's mean charges of an element differed by 0.01 e in the median, and by about 0.3 e at most, in perchlorates, where our DFT code's match a calculation with all the electrons."}, "notes": ["Sites are numbered by element in the order of the structure's list, and are given only where an element's atoms differ by 0.05 e or more.", "A Bader charge is not an oxidation state: in a salt it's usually smaller, and in an alloy it also counts how the atoms share the space.", "Our own script averages the atoms' charges, and gives any maximum of the density on a bond between two like atoms of a non-metal or metalloid to those atoms.", "The remaining notes are on the crystal's structure and ground state.", "Where the moments lie on non-metals, the gap in r²SCAN can be far narrower than a hybrid functional's.", "r²SCAN can choose the wrong magnetic order, or give one to a crystal that really has none."], "caution": "The crystal's structure or ground state is in some doubt; see the notes after the results.", "values": {"mean_charges_e": {"Ba": 1.76, "Nb": 3.0, "O": -1.06, "F": -0.73}, "charges_of_unlike_sites_e": {"F1": -0.45, "F2": -0.76, "F3": -0.79, "F4": -0.73, "F5": -0.78}, "mean_basin_volumes_Å3": {"Ba": 23.2, "Nb": 8.7, "O": 16.8, "F": 14.3}}, "structure": {"cell": {"a": 11.837, "c": 7.898}, "sites": [["Ba", "2b", 0, 0, 0], ["Ba", "2c", "1/3", "2/3", 0.25], ["Ba", "6h", 0.4475, 0.0912, 0.25], ["Nb", "6h", 0.0462, 0.7177, 0.25], ["O", "6h", 0.418, 0.3064, 0.25], ["F", "4f", "1/3", "2/3", 0.6261], ["F", "6h", -0.0177, 0.8476, 0.25], ["F", "6h", 0.1581, 0.4067, 0.25], ["F", "12i", 0.0583, 0.7809, 0.0129], ["F", "12i", 0.1034, 0.6104, 0.0976]], "relaxed_in": "r²SCAN", "starting_structure": "a calculated one from the Materials Project"}, "ground_state": {"method": "r²SCAN", "program": "our DFT code", "energy_above_hull_meV_per_atom": 52, "magnetic_order": "ferromagnetic", "kind_of_order_is_decided_in_this_method": false}, "notes_on_the_results": {"notes": ["The remaining notes are on the crystal's structure and ground state.", "The magnetic order is undecided, since the lowest states are too close to rank with confidence.", "The gap depends on the order: in r²SCAN and on the same k-points, another state, with opposed spins and no net moment, has a gap that is 0.11 eV wider."]}, "run_times": {"this_property": ["Our DFT code, r²SCAN single point with Bader charges (62 atoms, 96 k-points, spin-polarised): 1.9 min on 16 vCPUs (AMD EPYC)."]}}